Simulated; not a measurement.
{"formula": "Ti2Ni2Rh2GaAl", "space_group": "P-4m2", "property": "plasma frequency and Fermi velocity", "method": {"name": "r²SCAN", "program": "The DFT code and BoltzTraP2 26.3.1", "known_error": "In our tests on 28 metals, its plasma frequencies missed the measured ones by 13% in the median and were mostly too high, most of all in the magnets Fe and FeSn, at 1.7 and 2.6 times the measured."}, "notes": ["BoltzTraP2 interpolated the bands from 450 irreducible k-points. The sums over the Fermi surface are at 300 K, without spin–orbit coupling. The plasma frequency is Drude's, unscreened. All electrons are taken to have one mean free path λ, which isn't calculated. Correlations that make electrons heavier are left out."], "caution": "The crystal's structure or ground state is in some doubt; see the notes after the results.", "structure": {"cell": {"a": 3.918, "c": 6.936}, "sites": [["Ti", "1a", 0, 0, 0], ["Ti", "1c", 0.5, 0.5, 0.5], ["Ni", "2g", 0, 0.5, 0.2492], ["Rh", "2g", 0, 0.5, 0.7472], ["Ga", "1b", 0.5, 0.5, 0], ["Al", "1d", 0, 0, 0.5]], "relaxed_in": "r²SCAN", "starting_structure": "a calculated one from the Open Quantum Materials Database"}, "values": {"plasma_frequency_eV": 1.89, "rms_fermi_velocity_1e5_m_per_s": 2.54, "resistivity_times_mean_free_path_1e-16_ohm_m2": 37.8, "lowest_plasma_frequency_eV": 1.68, "highest_plasma_frequency_eV": 2.25, "resistivity_times_mean_free_path_along_best_axis_1e-16_ohm_m2": 28.3, "resistivity_times_mean_free_path_along_worst_axis_1e-16_ohm_m2": 45.4}, "ground_state": {"method": "r²SCAN", "program": "dft", "energy_above_hull_meV_per_atom": 56, "magnetic_order": "none"}, "notes_on_the_results": {"notes": ["The plasma frequency is 1.68 eV in the ab plane and 2.25 along c, with a root mean square of 1.89. On their own k-mesh, these sums have 0.28 states per eV and atom at the Fermi level.", "The resistivity times λ is 45.4 × 10⁻¹⁶ Ω m² in the ab plane and 28.3 along c, with a harmonic mean of 37.8.", "The remaining notes are on the crystal's structure and ground state.", "The crystal's relaxation moved far from the starting structure."]}, "run_times": {"this_property": ["r²SCAN single point with band energies, 2 runs (8 atoms, 392 k-points): 19 s (bands at 84 k-points) and 27 s (bands at 192 k-points) on 4 vCPUs (AMD EPYC).", "r²SCAN single point with band energies, 3 runs (8 atoms, 392 k-points): from 11 s (bands at 450 k-points) to 15 s (bands at 320 k-points) on 16 vCPUs (AMD EPYC), summing to 39 s.", "BoltzTraP2, band interpolation and Boltzmann transport, 3 runs (8 atoms, 7 bands): from 5 s (84 irreducible k-points) to 6 s (450 irreducible k-points) on 4 vCPUs (AMD EPYC), summing to 17 s.", "Together these used 15 vCPU-minutes."]}}